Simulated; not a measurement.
{"formula": "CuMnS2", "space_group": "I-42d", "property": "relaxed structure and formation energy", "method": {"name": "r²SCAN", "program": "dft", "known_error": "On magnetic metals in our tests, it missed measured formation enthalpies by 0.08 eV per atom and volumes by 2% on average. Its competing phases and elements may have used any of our builds. Put on one zero, their energies agreed within 0.13 meV per atom in nine of ten, but about one magnetic run in fifty ended in another state."}, "notes": ["A learned potential took the relaxation's first steps, and DFT finished it. No distortion of lower symmetry was looked for, except any that an order of spins or orbitals brings, so the crystal may be unstable against one.", "The hull is built from a list of measured and predicted phases of these elements, in the same method. Most of those were relaxed by a learned potential and then loosely by DFT, which in a few left the potential's cell as it was.", "In our tests the cohesive energies of 22 transition metals missed by 0.4 eV per atom on average, and a compound carries its elements' errors in proportion.", "The states at the Fermi level are averaged over about 0.1 eV.", "The formation energy is relative to fcc Cu, antiferromagnetic δ-Mn (lower in r²SCAN than its usual form) and orthorhombic S₈.", "Our list of phases has no other structure of this formula, so none was compared.", "Without a U, r²SCAN can turn an insulating sulfide or selenide with moments into a metal, as r²SCAN did GaV₄S₈ in our tests, though most such metals had no gap in HSE06 either.", "r²SCAN can give a metal moments that are too large, or that the real one lacks, and can choose the wrong order."], "caution": "Some of these results are doubtful; see the notes after them.", "values": {"formation_energy_eV_per_atom": -0.695, "energy_above_hull_meV_per_atom": 14, "cohesive_energy_eV_per_atom": 3.95, "band_gap_eV": 0.0, "states_at_fermi_level_per_eV_per_atom": 0.45, "unenhanced_sommerfeld_coefficient_mJ_per_K2_per_mol_of_atoms": 1.06, "density_g_per_cm3": 4.0, "volume_Å3_per_atom": 18.94, "magnetic_order": "ferromagnetic", "kind_of_order_is_decided_in_this_method": true, "net_moment_μB_per_formula_unit": 4.0, "dimensions_of_bonding": 3, "is_polar": false, "nearest_neighbours_Å": {"Cu–S": 2.27, "Mn–S": 2.34}, "neighbours": {"Cu": "4 S at 2.27 Å [CuS₄ tetrahedron]", "Mn": "4 S at 2.34 Å [MnS₄ tetrahedron]", "S": "2 Cu at 2.27 Å and 2 Mn at 2.34 Å"}, "shortest_distances_of_other_pairs_Å": {"Cu–Mn": 3.76, "Cu–Cu": 3.77, "Mn–Mn": 3.77}, "lowest_mixture_of_other_formulas": [{"formula": "CuMn2S4", "space_group": "Fd-3m", "share_of_atoms": 0.438, "formation_energy_eV_per_atom": -0.788, "structure_is_by_analogy": true}, {"formula": "Cu3S2", "space_group": "P-42_1m", "share_of_atoms": 0.312, "formation_energy_eV_per_atom": -0.267, "structure_is_by_analogy": true}, {"formula": "MnS", "space_group": "F-43m", "share_of_atoms": 0.25, "formation_energy_eV_per_atom": -1.12, "structure_is_from": "the Materials Project"}], "energy_above_that_mixture_meV_per_atom": 14}, "structure": {"cell": {"a": 5.317, "c": 10.72}, "sites": [["Cu", "4a", 0, 0, 0], ["Mn", "4b", 0, 0, 0.5], ["S", "8d", 0.2386, 0.25, 0.125]], "relaxed_in": "r²SCAN", "before_relaxation": {"source": "a calculated one from the Open Quantum Materials Database", "space_group": "I-42d", "cell": {"a": 5.316, "c": 10.52}, "sites": [["Cu", "4a", 0, 0, 0], ["Mn", "4b", 0, 0, 0.5], ["S", "8d", 0.2458, 0.25, 0.125]]}}, "notes_on_the_results": {"notes": ["Through its 4 S, Cu shares corners with 4 Cu (Cu–S–Cu 112°) and 8 Mn. Through its 4 S, Mn shares corners with 8 Cu and 4 Mn (Mn–S–Mn 107°).", "The MnS in the mixture lies 45 meV per atom below its usual form, which is in space group Fm-3m (COD 9008675).", "The relaxed crystal is itself among the listed phases, one from OQMD.", "The Mn ions lie on a symmetry axis and, by a rough count from the net moment, may have their d level partly filled, and no run started from a Jahn–Teller distortion that alternates from ion to ion. So r²SCAN could have missed a gap that needs such a distortion, or an order of the orbitals or charges."]}, "run_times": {"relaxation_and_ground_state": ["The learned potential PET-OMat, first guess at the structure, which DFT may not use (8 atoms): 9 s on 4 vCPUs (AMD EPYC).", "r²SCAN single point, 5 runs (8 atoms, spin-polarised): from 9 s (75 k-points) to 34 s (600 k-points) on 4 vCPUs (AMD EPYC), summing to 1.7 min.", "r²SCAN single point, 6 runs (spin-polarised): from 9 s (16 atoms, 144 k-points, light settings) to 47 s (32 atoms, 108 k-points, light settings) on 16 vCPUs (AMD EPYC), summing to 2.1 min.", "r²SCAN relaxation, 2 runs (spin-polarised, 5 steps): 11 s (8 atoms, 245 k-points) and 37 s (16 atoms, 128 k-points) on 16 vCPUs (AMD EPYC).", "r²SCAN single point with band energies (8 atoms, 600 k-points, bands at 153 k-points, spin-polarised): 19 s on 16 vCPUs (AMD EPYC).", "r²SCAN single point with band energies, 2 runs (8 atoms, 600 k-points, spin-polarised): 32 s (bands at 17 k-points) and 39 s (bands at 10 k-points) on 4 vCPUs (AMD EPYC).", "Together these used 64 vCPU-minutes."]}}